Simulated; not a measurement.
{"series": "MoI4* + SiCl3* → MoI3* + SiCl3I*, on the clean faces of conductors", "what_changes": "the face", "about": "These values are gathered from the members' own records, and the series may have further members that aren't given here. A pair of members is compared in the methods that have both. The methods disagree on it if two put it in opposite orders, each by more than any stated margin, and it's otherwise too close to tell if one is within that margin. Signs are counted likewise. A percentage is null where the mean size is within the margin. Agreement between methods doesn't show that they're right.", "quantities": [{"quantity": "the reaction's energy, in eV", "methods_and_checks": ["Plane-wave PAW DFT. rev-vdW-DF2 made the structures and vibrations, from starts that learned potentials proposed, and r²SCAN+rVV10, optB88-vdW and RPBE are single points on those structures. optB88-vdW is close kin to rev-vdW-DF2, so their agreement shows little, and RPBE has no dispersion, so it binds large fragments too weakly. A star marks what is adsorbed. Each fragment is alone in its cell on a clean face, where a film that grows is crowded and rough. Energies are electronic, with no zero-point energy unless they say so. Against 9 binding energies of H, O and small molecules on Ru, Rh and Ir, derived from measurements, the mean absolute error was 0.33 eV (29% of the mean size) in rev-vdW-DF2, 0.49 (43%) in r²SCAN+rVV10, 0.33 (29%) in optB88-vdW and 0.29 (25%) in RPBE. In rev-vdW-DF2, all of them were too strong. RPBE's error is mostly that of NH₃ and two alkanes, which it binds too weakly or not at all. In rev-vdW-DF2, 7 differences between them of over 0.2 eV (0.61 on average) were 25% off, and 100% had the right sign. So rev-vdW-DF2 missed our pass mark (0.2 eV and 25%, with differences under 50% off and 85% right in sign). Trends between faces are barely tested. No measured case had a halogen, a precursor or a large ligand, or was on Mo or a compound. In all 26 whole reactions that were checked against tabulated enthalpies (of metal halides, carbonyls and RuO₄), all four methods put the way from the gaseous precursor to the film too far uphill, by a mean 1.6 to 1.9 eV a molecule (47% to 57% of the mean size). Their spread doesn't show this error, and how it's shared among the steps is unknown."], "members": [{"member": "Mo₃Si(110)", "note": "SiCl3I* is taken as it lands from the gas, with no full bond from its Si to the slab. A form with one may be much lower, and may be the one in which it lands on another face. ", "rev-vdW-DF2": 0.57, "r²SCAN+rVV10": 0.46, "optB88-vdW": 0.61, "RPBE": 0.4}, {"member": "Mo₅Si₃(110)", "note": "SiCl3I* is taken as it lands from the gas, with no full bond from its Si to the slab. A form with one may be much lower, and may be the one in which it lands on another face.", "rev-vdW-DF2": -0.47, "r²SCAN+rVV10": -0.62, "optB88-vdW": -0.36, "RPBE": -0.66}, {"member": "hexagonal MoSi₂(10-11)", "note": "SiCl3I* is taken as it lands from the gas, with no full bond from its Si to the slab. A form with one may be much lower, and may be the one in which it lands on another face. MoI4* moves an atom of the slab by 1.04 Å, so it doesn't simply lie on the face as that was cut. MoI3* moves an atom of the slab by 1.04 Å, so it doesn't simply lie on the face as that was cut.", "rev-vdW-DF2": 0.55, "r²SCAN+rVV10": 0.49, "optB88-vdW": 0.4, "RPBE": 0.05}, {"member": "tetragonal MoSi₂(110)", "rev-vdW-DF2": 0.77, "r²SCAN+rVV10": 1.0, "optB88-vdW": 0.7, "RPBE": 0.65}, {"member": "tetragonal MoSi₂(112)", "note": "SiCl3I* is taken as it lands from the gas, with no full bond from its Si to the slab. A form with one may be much lower, and may be the one in which it lands on another face.", "rev-vdW-DF2": -0.33, "r²SCAN+rVV10": -0.25, "optB88-vdW": -0.2, "RPBE": -0.59}]}, {"quantity": "the barrier, as the rise from the reactants to the highest of them, the top and the products, in eV"}]}